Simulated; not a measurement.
{"film": "amorphous ZrO₂", "guest": "Mo", "charge": "0", "method": "Plane-wave PAW DFT in our DFT code, at Γ, in fixed periodic cells with one added atom of the guest. Many starts were proposed by a learned potential, and r²SCAN found every structure here, with a cutoff of 330 eV, coarse grids and a held total spin. Energies are single points at those structures, with a free spin and the program's search for lower electronic states, in r²SCAN, r²SCAN+rVV10 and PBEsol at 570 eV, and in HSE06 and DD-PBE0 at 510 eV. (The cutoffs are smooth, and the program's warnings quote their upper ends, 10% higher.) Another method may prefer another site, spin or path than r²SCAN's. DD-PBE0 is PBE0 with 1/ε∞ of exact exchange, here 0.22. A full shell with a wide gap was tested for a magnetic state only in r²SCAN. There is no spin–orbit coupling, and no thermal or zero-point term. A cell's highest filled and lowest empty Kohn–Sham levels are given where they lie at the guest, shifted for its images, which can put them outside the gap.", "cells": "The film is modelled by 6 periodic cells, with no surface, which were chosen from 12 for a low energy and a wide gap. First the learned potential PET-MAD-S 1.6 quenched them from the melt at a median rate of about 70 K/ps, with springs to keep hot anions from pairing. r²SCAN, in an earlier build of our DFT code, then aged each by keeping whichever of over 100 local disturbances lowered it, and r²SCAN+rVV10 relaxed it to zero stress. This record uses 3 of them.", "check_against_measurements": "This film and charge haven't been checked. In the method's main check, which it missed, singly charged ions' barriers in SiO₂ and As₂Se₃ were about a quarter too low. Six looser comparisons were from 56% too low to 31% too high, and four disputed or doubtful measurements were missed by factors of 2 to 9.", "known_errors": "Cells' barriers scatter by a median 21% of their mean. A missed chain leaves a barrier too high, and a missed site too low. Searched twice as hard from another seed, 11 barriers under 2.8 eV moved by a mean of 7% (37% at worst). Higher ones are usually too high: 11 moved by a mean of 12% (39% at worst), mostly downwards. The RPA, at r²SCAN's structures, differed from 113 full shells' barriers by a mean of 4%, and VASP's r²SCAN from 14 barriers by 1%. In cells four times as large, 9 barriers at charge +1 moved by a mean of 1.4%, and 3 other saddles weren't found again. Real films have rarer and deeper traps, and other defects, than a few small cells do.", "film_alone": {"atoms_in_a_cell": {"O": 72, "Zr": 36}, "density_g_per_cm3": 5.51, "r²SCAN_permittivity_at_Γ_as_a_median_of_three_cells": {"static": 21.48, "optical": 4.61}, "gap_at_Γ_eV": {"r²SCAN": 4.1, "r²SCAN+rVV10": 4.09, "PBEsol": 3.59, "HSE06": 5.17, "DD-PBE0": 5.66}}, "definitions": "A cell's barrier is the highest top on the lowest chain of hops found that takes the guest from its lowest site to a site at least 10 Å away, and counts from the lowest site. The search, in r²SCAN, pulled the guest from the low sites in many directions, ran elastic bands between some of them, converged the saddles that mattered, and relaxed to both sides of each. The other methods were run only at the first site and r²SCAN's one or two highest tops, so they can miss their own highest. It's that atom's own barrier, with no field and no other defect. The charge is the whole cell's, and the barrier has no correction for its images. The film's strain energy is that of its atoms as they stand, with the guest taken away, over the untouched film. Its lasting change compares the last site with the first, each emptied and relaxed. Two of the film's atoms count as bonded up to 0.33 Å over their covalent radii's sum, unless both are Si, Ge, B or P and they share two or more N, O or C neighbours. A bond is listed as broken or made only if their distance also changes by over 0.5 Å, and a metal's contacts with metals, Si or Ge aren't listed.", "this_charge's_mean_energy_over_the_stablest_at_mid-gap_eV": {"r²SCAN": 3.75, "HSE06": 4.52}, "mean_barrier_eV": {"r²SCAN": 3.34, "r²SCAN+rVV10": 3.35, "PBEsol": 3.23, "HSE06": 3.5, "DD-PBE0": 3.47}, "methods_spread_percent_of_r²SCAN's": 8, "methods_agree_on_the_cells'_order": true, "rates": {"about": "log₁₀ of the rate a second of such a move, from each method's mean barrier, with an assumed prefactor of 10¹³ a second, no field, and the film and the charge unchanged. An error of 0.2 eV is 1.5 powers of ten at 400 °C.", "100 °C": {"r²SCAN": -32.1, "r²SCAN+rVV10": -32.2, "PBEsol": -30.6, "HSE06": -34.3, "DD-PBE0": -33.9, "r²SCAN's_slowest_and_fastest_cells": [-42.7, -23.4]}, "400 °C": {"r²SCAN": -12.0, "r²SCAN+rVV10": -12.1, "PBEsol": -11.2, "HSE06": -13.2, "DD-PBE0": -13.0, "r²SCAN's_slowest_and_fastest_cells": [-17.9, -7.2]}}, "by_cell": {"cell 1": {"search": "10 paths that a learned potential proposed, 512 pulls and 32 bands met 271 sites and 71 converged saddles, in 22,989 force calls, of which the last 4,963 gained little or nothing.", "barrier_eV": {"r²SCAN": 2.69, "r²SCAN+rVV10": 2.71, "PBEsol": 2.78, "HSE06": 2.9, "DD-PBE0": 2.84}, "r²SCAN": {"lowest_site": {"film's_bonds_changed": {"broken": {"Zr–O": 4}, "made": {"Zr–O": 2}}, "neighbours_Å": "O 2.12, O 2.15, O 2.17, O 2.21, O 2.26, O 2.30, Zr 2.63", "guest's_Bader_charge_e": 0.96, "cell's_moment_μB": 0, "highest_filled_level": {"over_the_film's_valence_edge_eV": 2.72, "share_on_the_guest": 0.43}, "film's_strain_energy_eV": 2.51, "atoms_within_3.6_Å_of_the_guest_xyz": "O -1.51 -1.48 -0.06; O 1.88 -0.97 0.38; O -1.56 1.00 -1.14; O 1.03 -0.05 -1.95; O 1.30 1.85 -0.02; O -1.51 0.41 1.68; Zr -0.60 2.29 1.15; Zr 0.09 2.08 -1.81; Zr 2.38 0.80 1.47; Zr 1.08 -2.40 1.69; Zr 1.88 -2.01 -1.55; O 0.63 -3.16 -0.17; O 0.61 1.65 2.71; Zr -2.77 -0.63 -1.60; O -0.79 -2.05 2.52; Zr -0.38 -0.17 3.35; O 1.60 -0.72 3.07; Zr -2.73 -1.39 1.77"}, "highest_top": {"distance_from_the_lowest_site_Å": 2.8, "film's_bonds_changed_since_then": {"broken": {"Zr–O": 5}, "made": {"Zr–O": 8}}, "neighbours_Å": "O 1.97, O 2.07, O 2.09, O 2.31, O 2.51, Zr 2.55", "guest's_Bader_charge_e": 1.02, "cell's_moment_μB": 2.0, "guest's_Hirshfeld_moment_μB": 1.49, "highest_filled_level": {"over_the_film's_valence_edge_eV": 2.85, "share_on_the_guest": 0.55}, "lowest_empty_level": {"over_the_film's_valence_edge_eV": 3.66, "share_on_the_guest": 0.36}, "film's_strain_energy_eV": 3.85, "atoms_within_3.6_Å_of_the_guest_xyz": "O 0.77 0.97 -1.54; O -1.47 0.88 1.17; O 0.05 -1.23 1.68; O -2.12 -0.19 -0.90; O -0.27 -2.45 -0.49; Zr -1.87 -1.45 0.93; Zr 2.43 1.35 -0.28; Zr 1.17 0.20 2.65; O 1.78 1.93 1.64; Zr -2.53 1.83 -0.36; O 2.55 -1.79 -1.27"}, "hops": [{"top_eV": 1.32, "neighbours_at_the_top_Å": "O 2.01, O 2.02, O 2.11, O 2.24, O 2.55, Zr 2.65", "next_site_eV": 0.87, "neighbours_there_Å": "O 2.02, O 2.05, O 2.16, O 2.21, O 2.30, O 2.38, Zr 2.61, Zr 2.62", "guest_moves_Å": 1.6, "film's_largest_move_Å": 1.6, "lesser_sites_passed": 3}, {"top_eV": 2.69, "neighbours_at_the_top_Å": "O 1.97, O 2.07, O 2.09, O 2.31, O 2.51, Zr 2.55", "next_site_eV": 0.45, "neighbours_there_Å": "O 2.13, O 2.20, O 2.22, O 2.30, O 2.41, O 2.56, Zr 2.68, Zr 2.75, O 2.80", "guest_moves_Å": 2.6, "film's_largest_move_Å": 1.3, "lesser_sites_passed": 2}, {"top_eV": 1.86, "neighbours_at_the_top_Å": "O 2.04, O 2.08, O 2.22, O 2.27, O 2.28, O 2.67, Zr 2.75", "next_site_eV": 0.5, "neighbours_there_Å": "O 2.01, O 2.18, O 2.20, O 2.21, O 2.21, Zr 2.67", "guest_moves_Å": 4.7, "film's_largest_move_Å": 1.2, "lesser_sites_passed": 7}, {"top_eV": 2.31, "neighbours_at_the_top_Å": "O 1.98, O 2.07, O 2.10, O 2.42, Zr 2.64, O 2.71", "next_site_eV": 0.91, "neighbours_there_Å": "O 2.09, O 2.12, O 2.19, O 2.21, O 2.21, O 2.34, Zr 2.60, Zr 2.65", "guest_moves_Å": 2.8, "film's_largest_move_Å": 0.8, "lesser_sites_passed": 4}, {"top_eV": 2.5, "neighbours_at_the_top_Å": "O 1.97, O 2.10, O 2.15, O 2.18, O 2.44, Zr 2.62, O 2.78", "next_site_eV": 0.86, "neighbours_there_Å": "O 2.09, O 2.12, O 2.20, O 2.21, O 2.22, O 2.37, Zr 2.61, Zr 2.66", "guest_moves_Å": 0.1, "film's_largest_move_Å": 0.6, "lesser_sites_passed": 1}, {"top_eV": 2.51, "neighbours_at_the_top_Å": "O 1.99, O 2.01, O 2.08, O 2.20, O 2.29, Zr 2.55, Zr 2.60", "next_site_eV": 2.2, "neighbours_there_Å": "O 2.04, O 2.06, O 2.12, O 2.15, O 2.26, Zr 2.57, Zr 2.59", "guest_moves_Å": 1.7, "film's_largest_move_Å": 1.3, "lesser_sites_passed": 1}], "film's_bonds_changed_at_the_end": {"broken": {"Zr–O": 7}, "made": {"Zr–O": 11}}, "lasting_change_in_the_film_eV": -0.13}}, "cell 2": {"search": "4 paths that a learned potential proposed, 413 pulls and 18 bands met 266 sites and 30 converged saddles, in 18,570 force calls, of which the last 5,038 gained little or nothing.", "barrier_eV": {"r²SCAN": 3.2, "r²SCAN+rVV10": 3.2, "PBEsol": 2.76, "HSE06": 3.26, "DD-PBE0": 3.25}, "r²SCAN": {"lowest_site": {"film's_bonds_changed": {"broken": {"Zr–O": 12}, "made": {"Zr–O": 12}}, "neighbours_Å": "O 2.08, O 2.11, O 2.15, O 2.15, O 2.22, Zr 2.84", "guest's_Bader_charge_e": 1.08, "cell's_moment_μB": 2.0, "guest's_Hirshfeld_moment_μB": 1.53, "highest_filled_level": {"over_the_film's_valence_edge_eV": 2.81, "share_on_the_guest": 0.57}, "film's_strain_energy_eV": 3.71, "atoms_within_3.6_Å_of_the_guest_xyz": "O 1.32 -1.48 -0.62; O -0.96 1.71 -0.79; O 1.74 1.26 -0.14; O -1.69 -0.75 1.09; O -1.12 -1.08 -1.59; Zr 0.02 -0.68 2.76; Zr 0.55 -0.95 -2.73; Zr 1.08 2.03 -1.98; Zr -2.95 -0.54 -0.96; Zr 1.97 1.68 1.91; O 0.18 2.90 1.38; Zr 3.19 -0.28 -0.67; O 2.20 0.24 -2.46; Zr -1.93 2.71 0.73; O 0.27 -2.60 2.20; O -0.24 1.10 -3.33"}, "highest_top": {"distance_from_the_lowest_site_Å": 8.5, "film's_bonds_changed_since_then": {"broken": {"Zr–O": 19}, "made": {"Zr–O": 23}}, "neighbours_Å": "O 2.00, O 2.08, O 2.09, O 2.16, Zr 2.70, O 2.73, O 2.73", "guest's_Bader_charge_e": 0.92, "cell's_moment_μB": 0.0, "guest's_Hirshfeld_moment_μB": 0.08, "highest_filled_level": {"over_the_film's_valence_edge_eV": 3.07, "share_on_the_guest": 0.45}, "film's_strain_energy_eV": 3.03, "atoms_within_3.6_Å_of_the_guest_xyz": "O -0.93 -1.70 -0.47; O 0.95 1.80 -0.46; O -1.86 0.68 0.67; O 1.96 -0.59 0.69; Zr -1.08 2.43 0.00; Zr 0.79 -2.43 0.87; O -1.33 1.25 -2.02; O 1.06 -0.29 -2.50; Zr 1.82 1.44 1.47; Zr -2.69 -1.13 0.53; O 0.02 2.29 1.93; Zr 2.74 -0.43 -1.33; O 2.06 -2.48 -0.89; Zr 0.72 1.91 -2.79"}, "hops": [{"top_eV": 2.79, "top_is": "the highest point of a pull or a band, as no saddle converged", "neighbours_at_the_top_Å": "O 2.02, O 2.08, O 2.24, O 2.29, O 2.52, Zr 2.67", "next_site_eV": 0.66, "neighbours_there_Å": "O 2.06, O 2.07, O 2.11, O 2.13, Zr 2.56", "guest_moves_Å": 1.8, "film's_largest_move_Å": 2.4, "lesser_sites_passed": 9}, {"top_eV": 1.61, "neighbours_at_the_top_Å": "O 2.08, O 2.12, O 2.30, O 2.39, O 2.53", "next_site_eV": 0.77, "neighbours_there_Å": "O 2.12, O 2.13, O 2.14, O 2.15, O 2.29", "guest_moves_Å": 4.4, "film's_largest_move_Å": 1.6, "lesser_sites_passed": 8}, {"top_eV": 1.42, "top_is": "the highest point of a pull or a band, as no saddle converged", "neighbours_at_the_top_Å": "O 1.99, O 2.06, O 2.09, O 2.15, O 2.74", "next_site_eV": 0.41, "neighbours_there_Å": "O 2.04, O 2.05, O 2.06, O 2.09, O 2.60", "guest_moves_Å": 1.4, "film's_largest_move_Å": 1.0}, {"top_eV": 1.54, "neighbours_at_the_top_Å": "O 2.01, O 2.08, O 2.09, O 2.27, O 2.33", "next_site_eV": 1.06, "neighbours_there_Å": "O 2.04, O 2.15, O 2.17, O 2.25, O 2.28, Zr 2.63, Zr 2.76", "guest_moves_Å": 1.0, "film's_largest_move_Å": 1.4}, {"top_eV": 3.2, "neighbours_at_the_top_Å": "O 2.00, O 2.08, O 2.09, O 2.16, Zr 2.70, O 2.73, O 2.73", "next_site_eV": 1.54, "neighbours_there_Å": "O 2.02, O 2.12, O 2.13, O 2.13, O 2.17, O 2.17, Zr 2.64, Zr 2.69, Zr 2.84", "guest_moves_Å": 3.1, "film's_largest_move_Å": 1.6, "lesser_sites_passed": 1}, {"top_eV": 2.34, "top_is": "the highest point of a pull or a band, as no saddle converged", "neighbours_at_the_top_Å": "O 2.00, O 2.04, O 2.08, O 2.16, O 2.19", "next_site_eV": 1.5, "neighbours_there_Å": "O 1.99, O 2.07, O 2.08, O 2.17, O 2.20, O 2.72", "guest_moves_Å": 1.5, "film's_largest_move_Å": 1.1}], "film's_bonds_changed_at_the_end": {"broken": {"Zr–O": 20}, "made": {"Zr–O": 25}}, "lasting_change_in_the_film_eV": -0.02}}, "cell 3": {"search": "9 paths that a learned potential proposed, 369 pulls and 16 bands met 260 sites and 51 converged saddles, in 18,253 force calls, of which the last 3,633 gained little or nothing.", "barrier_eV": {"r²SCAN": 4.12, "r²SCAN+rVV10": 4.14, "PBEsol": 4.15, "HSE06": 4.34, "DD-PBE0": 4.32}, "r²SCAN": {"lowest_site": {"film's_bonds_changed": {"broken": {"Zr–O": 9}, "made": {"Zr–O": 7}}, "neighbours_Å": "O 2.10, O 2.13, O 2.19, O 2.21, O 2.27, O 2.27", "guest's_Bader_charge_e": 1.04, "cell's_moment_μB": 0, "highest_filled_level": {"over_the_film's_valence_edge_eV": 2.6, "share_on_the_guest": 0.49}, "film's_strain_energy_eV": 2.61, "atoms_within_3.6_Å_of_the_guest_xyz": "O -0.89 -1.36 1.32; O 1.90 0.95 0.23; O -0.40 0.99 -1.91; O 0.87 -1.86 -0.79; O -2.08 -0.65 -0.63; O -1.12 1.53 1.26; Zr 2.54 -1.15 0.18; Zr 0.84 -0.61 -2.59; Zr -2.54 -0.02 1.34; Zr -1.15 -2.58 -0.59; Zr 1.81 1.02 2.35; O -0.84 -1.70 -2.65; O 2.98 -0.38 -1.72; Zr 0.41 -2.44 2.42"}, "highest_top": {"distance_from_the_lowest_site_Å": 6.4, "film's_bonds_changed_since_then": {"broken": {"Zr–O": 12}, "made": {"Zr–O": 9}}, "neighbours_Å": "O 1.92, O 1.96, O 2.02, Zr 2.47, O 2.58", "guest's_Bader_charge_e": 1.03, "cell's_moment_μB": 0, "highest_filled_level": {"over_the_film's_valence_edge_eV": 3.14, "share_on_the_guest": 0.51}, "film's_strain_energy_eV": 5.25, "atoms_within_3.6_Å_of_the_guest_xyz": "O -0.46 1.03 1.55; O 0.81 -1.74 -0.38; O -0.31 1.56 -1.25; Zr 1.69 1.79 0.02; O -2.09 -1.52 0.05; Zr -2.26 0.21 1.50; O -0.06 -0.74 -2.82; O 1.41 -1.48 2.19; Zr -0.65 -2.56 -1.59; O -3.06 1.10 -0.26; O 2.22 1.63 -1.94; O 3.32 0.54 0.17; Zr 2.40 -2.54 0.53; Zr -1.95 2.82 -0.97; O 2.12 2.03 2.05"}, "hops": [{"top_eV": 2.95, "neighbours_at_the_top_Å": "O 2.12, O 2.17, O 2.17, O 2.19, O 2.25, O 2.29, Zr 2.61", "next_site_eV": 0.4, "neighbours_there_Å": "O 2.15, O 2.15, O 2.19, O 2.25, O 2.29, O 2.29, Zr 2.56", "guest_moves_Å": 0.7, "film's_largest_move_Å": 3.2, "lesser_sites_passed": 1}, {"top_eV": 2.95, "neighbours_at_the_top_Å": "O 2.12, O 2.17, O 2.17, O 2.19, O 2.25, O 2.29, Zr 2.61", "next_site_eV": 0.13, "neighbours_there_Å": "O 2.10, O 2.13, O 2.16, O 2.21, O 2.28, O 2.31", "guest_moves_Å": 0.7, "film's_largest_move_Å": 4.0, "lesser_sites_passed": 1}, {"top_eV": 2.13, "neighbours_at_the_top_Å": "O 2.13, O 2.15, O 2.19, O 2.20, O 2.37, Zr 2.62, Zr 2.64, Zr 2.73", "next_site_eV": 1.04, "neighbours_there_Å": "O 2.11, O 2.17, O 2.17, O 2.23, O 2.26, O 2.34, Zr 2.58, Zr 2.65, Zr 2.72", "guest_moves_Å": 2.6, "film's_largest_move_Å": 0.4, "lesser_sites_passed": 1}, {"top_eV": 2.95, "neighbours_at_the_top_Å": "O 2.08, O 2.12, O 2.16, O 2.20, O 2.29, O 2.51, Zr 2.58", "next_site_eV": 0.68, "neighbours_there_Å": "O 2.08, O 2.11, O 2.13, O 2.19, O 2.21, O 2.25, Zr 2.61", "guest_moves_Å": 2.6, "film's_largest_move_Å": 0.6, "lesser_sites_passed": 2}, {"top_eV": 4.12, "neighbours_at_the_top_Å": "O 1.92, O 1.96, O 2.02, Zr 2.47, O 2.58", "next_site_eV": 2.17, "neighbours_there_Å": "O 2.08, O 2.11, O 2.15, O 2.19, O 2.22, O 2.23, Zr 2.58, Zr 2.64", "guest_moves_Å": 2.8, "film's_largest_move_Å": 0.8, "lesser_sites_passed": 4}, {"top_eV": 3.29, "top_is": "the highest point of a pull or a band, as no saddle converged", "neighbours_at_the_top_Å": "O 2.10, O 2.11, O 2.15, O 2.17, O 2.29, Zr 2.63, O 2.63, Zr 2.66, Zr 2.73", "next_site_eV": 1.59, "neighbours_there_Å": "O 2.04, O 2.07, O 2.13, O 2.17, Zr 2.59", "guest_moves_Å": 4.1, "film's_largest_move_Å": 0.7, "lesser_sites_passed": 2}], "film's_bonds_changed_at_the_end": {"broken": {"Zr–O": 7}, "made": {"Zr–O": 8}}, "lasting_change_in_the_film_eV": 0.0}}}, "doubts": ["Some of these results are doubtful; see the notes after them."], "notes_on_the_results": {"doubts": ["At the highest top in cell 1, the state in r²SCAN, r²SCAN+rVV10, HSE06 and DD-PBE0 has a moment of about 2 μB, but the structure was found with 0.", "At the highest top in cell 2, the state in r²SCAN, r²SCAN+rVV10 and PBEsol has a moment of about 0 μB, but the structure was found with 2."]}, "run_times": ["further relaxations at one charge, in r²SCAN at the searches' cutoff, in our DFT code, 3 runs (109 atoms): 1,473 to 2,870 s each on 16 vCPUs (AMD EPYC, Intel Xeon).", "a stretch of the search for hops, in r²SCAN at the searches' cutoff, in our DFT code, 4 runs (109 atoms): 2,019 to 11,637 s each on 16 vCPUs (AMD EPYC, Intel Xeon).", "searches for saddles and their ends with a learned potential, and not DFT, 6 runs (109 atoms): 673 to 896 s each on one shared H100.", "saddles from proposed paths, in r²SCAN at the searches' cutoff, in our DFT code (109 atoms): 2,884 s on 16 vCPUs (AMD EPYC).", "a stretch of the search for hops, in r²SCAN at the searches' cutoff, in our DFT code, 5 runs (109 atoms): 521 to 3,278 s each on one H100.", "bands that could complete a lower chain, in r²SCAN at the searches' cutoff, in our DFT code, 4 runs (109 atoms): 60 to 156 s each on one H100.", "single points in r²SCAN, with the search for lower states, in our DFT code, 12 runs (108 to 109 atoms): 140 to 3,090 s each on 8 vCPUs (AMD EPYC, AMD EPYC 9755, Intel Xeon, Intel Xeon Platinum 8488C).", "single points in r²SCAN, then r²SCAN+rVV10, then PBEsol, with the search for lower states, in our DFT code, 7 runs (109 atoms): 283 to 1,180 s each on 8 vCPUs (AMD EPYC, AMD EPYC 9755).", "single points in HSE06, then DD-PBE0, with the search for lower states, in our DFT code, 7 runs (109 atoms): 39 to 59 s each on one H100.", "relaxations of the film with the guest taken out, in r²SCAN at the searches' cutoff, in our DFT code, 3 runs (108 atoms): 147 to 459 s each on 4 vCPUs (AMD EPYC, AMD EPYC 9755).", "saddles from proposed paths, in r²SCAN at the searches' cutoff, in our DFT code, 2 runs (109 atoms): 256 to 266 s each on one H100."]}